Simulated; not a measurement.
{"formula": "Mn(SO4)2", "space_group": "R3", "property": "effective masses", "method": {"name": "r²SCAN+U without spin–orbit coupling or phonons, as the bare bands' conductivity masses, averaged over each edge's carriers at 300 K", "program": "The DFT code and BoltzTraP2 26.3.1"}, "notes": ["A carrier's mass is the harmonic mean over directions.", "The distance to the next band is the least at one k-point, among the states within 0.1 eV of the edge.", "A density-of-states mass is that of one band with both spins which would hold as many carriers.", "The moments are held in their order, which a real crystal may have lost at 300 K. Another order, even of nearly the same energy, can halve or double a heavy mass.", "These masses can depend strongly on the U, and with the same U two codes differed by a quarter in one of our tests. Real carriers in such a crystal may hop as small polarons, which are left out.", "Coordinates of k are in the reciprocal axes of the conventional cell.", "The remaining notes are on the crystal's structure and ground state.", "In our tests on oxides, the gap in r²SCAN with a U missed measured ones by 0.5 eV on average, and was about as often too wide as too narrow.", "r²SCAN+U can choose the wrong magnetic order, or give one to a crystal that really has none."], "caution": "Some of these results are doubtful; see the notes after them.", "structure": {"cell": {"a": 7.958, "c": 22.226}, "sites": [["Mn", "3a", 0, 0, 0], ["Mn", "3a", 0, 0, 0.2018], ["Mn", "3a", 0, 0, 0.4939], ["S", "9b", 0.0082, 0.2835, 0.0993], ["S", "9b", 0.0439, 0.6706, 0.2646], ["O", "9b", 0.0693, 0.2179, 0.1543], ["O", "9b", 0.0424, 0.8228, 0.5403], ["O", "9b", 0.0321, 0.1997, 0.4362], ["O", "9b", 0.0905, 0.229, 0.0459], ["O", "9b", 0.0765, 0.5258, 0.4284], ["O", "9b", 0.1731, 0.7335, 0.9143], ["O", "9b", 0.1913, 0.7755, 0.3075], ["O", "9b", 0.1951, 0.7508, 0.616]], "relaxed_in": "r²SCAN+U (U = 1.7 eV on Mn)", "starting_structure": "a calculated one from the Materials Project"}, "values": {"electron_mass_mₑ": 2.8, "electron_masses_by_direction_mₑ": {"in the ab plane": 2.8, "along c": 2.7}, "electron_density_of_states_mass_mₑ": 4.5, "effective_density_of_conduction_states_at_300_K_per_cm3": 2.4e+20, "conduction_bottom_at": "zone-boundary point k = (0, 0.5, 1)", "distance_to_the_next_conduction_band_of_its_spin_eV": 0.0, "distance_to_the_conduction_bottom_of_the_other_spin_eV": 1.76, "hole_mass_mₑ": 29, "hole_masses_by_direction_mₑ": {"in the ab plane": 35, "along c": 22}, "hole_density_of_states_mass_mₑ": 16, "effective_density_of_valence_states_at_300_K_per_cm3": 1.5e+21, "valence_top_at": "near k = (0, 0, 0.67)", "distance_to_the_next_valence_band_of_its_spin_eV": 0.0, "distance_to_the_valence_top_of_the_other_spin_eV": 0.02}, "ground_state": {"method": "r²SCAN+U", "program": "dft", "energy_above_hull_meV_per_atom": 47, "magnetic_order": "ferromagnetic"}, "notes_on_the_results": {"notes": ["The gap of these bands, 0.97 eV, is well under HSE06's, 1.97, but HSE06 can overstate the gaps of such compounds, so either may be the nearer.", "The remaining notes are on the crystal's structure and ground state.", "The crystal's relaxation moved far from the starting structure."], "on_the_method": {"known_error": "We have no test on magnets or on bands as narrow as its holes', whose masses depend strongly on the functional and the U, and whose real carriers often hop as small polarons."}}, "run_times": {"this_property": ["r²SCAN+U single point with band energies, 5 runs (33 atoms, 100 k-points, spin-polarised): from 77 s (bands at 232 k-points) to 6.5 min (bands at 320 k-points) on 16 vCPUs, summing to 15 min.", "BoltzTraP2, band interpolation and Boltzmann transport (33 atoms, 19 bands, 276 irreducible k-points): 8 s on 4 vCPUs (AMD EPYC).", "Together these used 4.1 vCPU-hours."]}}